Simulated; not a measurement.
{"formula": "Ti3Ni3GeSi2", "space_group": "P-62m", "property": "orbital make-up of the electronic states", "method": {"name": "r²SCAN, with Löwdin's projections of the states", "program": "our DFT code", "known_error": "In our tests on 61 crystals, our DFT code and VASP agreed within 0.05 eV on a centre and 1 point on a share nine times in ten, but another choice of orbitals often changes a share by 10 to 60% of itself, and typically moves a centre by 0.1 eV, or by 0.3 for an early metal's d and 0.7 for a metal's p."}, "notes": ["Our DFT code projects the states on free atoms' orbitals, made orthogonal by Löwdin's method, and our own script averages over energy, so counts and shares are approximate.", "A shell's centre is the mean energy of the middle 80% of its filled states, over all its element's atoms, and its marks are the means around their 10% and 90% points. Its count includes its share of the bonds, so a formally empty shell has one too.", "Energies are from the Fermi level, and states are counted down to −12 eV, or −17 for Ti 3d, Ge 4s, Ge 4p and Si 3p. A shell may have gaps between its marks, so its centre is a mean and needn't be a level. Weight in a distant band can pull a mark far out, and the centre too.", "Densities of states are of both spins, and are converged to about 5%, except beside narrow peaks and in dips. Those at the Fermi level are averaged over about 0.1 eV, so beside a steep edge they take in its tail.", "The rest of the states lies in shells that aren't named, such as most elements' outer s, or in no orbital, as between the atoms. Most metals' empty p shells aren't projected on, so their neighbours' counts and shares take in part of that weight."], "values": {"filled_shells": {"Ti 3d": {"electrons_per_atom": 3.0, "centre_eV": -2.17, "lower_mark_eV": -5.6, "upper_mark_eV": -0.3}, "Ni 3d": {"electrons_per_atom": 8.8, "centre_eV": -2.39, "lower_mark_eV": -3.9, "upper_mark_eV": -1.0}, "Ge 4s": {"electrons_per_atom": 1.4, "centre_eV": -9.72, "lower_mark_eV": -11.1, "upper_mark_eV": -5.5}, "Ge 4p": {"electrons_per_atom": 3.4, "centre_eV": -3.83, "lower_mark_eV": -6.0, "upper_mark_eV": -1.0}, "Si 3p": {"electrons_per_atom": 3.2, "centre_eV": -3.63, "lower_mark_eV": -5.8, "upper_mark_eV": -1.2}}, "states_at_the_fermi_level_per_eV_per_atom": 0.59, "mean_states_per_eV_per_atom_in_ranges_from_the_fermi_level": {"−1.5 to 0 eV": 0.69, "−0.3 to 0 eV": 0.59, "0 to 0.3 eV": 0.46, "0 to 1.5 eV": 0.82}, "shares_at_the_fermi_level_percent": {"Ti 3d": 54, "Ni 3d": 34, "Ge 4p": 5, "Si 3p": 4, "the rest": 3}, "states_at_the_fermi_level_per_eV_per_atom_of_its_element": {"Ti 3d": 0.95, "Ni 3d": 0.61, "Ge 4s": 0.019, "Ge 4p": 0.28, "Si 3p": 0.097}}, "structure": {"cell": {"a": 6.093, "c": 3.705}, "sites": [["Ti", "3f", 0.4296, 0, 0], ["Ni", "3g", 0.7448, 0, 0.5], ["Ge", "1a", 0, 0, 0], ["Si", "2d", "1/3", "2/3", 0.5]], "relaxed_in": "r²SCAN", "starting_structure": "a calculated one from the Open Quantum Materials Database"}, "ground_state": {"method": "r²SCAN", "program": "our DFT code", "energy_above_hull_meV_per_atom": 62, "magnetic_order": "none"}, "notes_on_the_results": {"notes": ["Within 1.5 eV of the Fermi level the density of states, per eV and atom and averaged over about 0.1 eV, is highest (1.17) at +0.90 eV. Within 1.5 eV of the Fermi level it is lowest (0.40) at +0.25 eV."]}, "run_times": {"this_property": ["Our DFT code, r²SCAN single point with density of states (9 atoms, 490 k-points, 3,042-point k-mesh for the density of states): 22 s on 16 vCPUs (AMD EPYC)."]}}